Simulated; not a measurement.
{"formula": "Ni5GeTe2", "space_group": "I4/mmm", "property": "electric field gradients and quadrupole couplings", "method": {"name": "r²SCAN+rVV10", "program": "our DFT code", "known_error": "In our tests on 74 crystals, none a known magnet or with a U, 83 quadrupole couplings lay typically 10% from the measured ones, but small ones can be far off, and in four salts with nearly degenerate d orbitals Fe's Mössbauer splittings were mostly 1.6 to 3 times too large."}, "notes": ["The gradients are for atoms at rest. Vzz is the tensor's principal value of largest size. A coupling is the size of eQVzz/h, for the isotope's tabulated quadrupole moment Q (Stone, IAEA, INDC(NDS)-0833, 2021). A site's number counts its element's sites in the structure's order.", "Spin–orbit coupling is left out, which can move the gradients at and beside Te. In our tests it moved some heavy elements' by next to nothing, and Bi's in Bi₂Se₃ by over half.", "The gradients are those of the magnetic state, whose order, uneven filling of the orbitals or slight distortion can give a site a gradient or an asymmetry that the structure's symmetry forbids. Where it makes a site's atoms differ, the largest is given. An NQR line leaves out the hyperfine field of that order, which would split it."], "caution": "Some of these results are doubtful; see the notes after them.", "values": {"sites": {"Ni1": {"Vzz_1e21_V_per_m2": -3.5, "asymmetry": 0.0, "isotope": "61Ni", "quadrupole_coupling_size_MHz": 13.7, "highest_NQR_line_MHz": 6.85}, "Ni2": {"Vzz_1e21_V_per_m2": 2.07, "asymmetry": 0.05, "isotope": "61Ni", "quadrupole_coupling_size_MHz": 8.12, "highest_NQR_line_MHz": 4.06}, "Ge": {"Vzz_1e21_V_per_m2": -2.73, "asymmetry": 0.0, "Vzz_axis": "along c", "isotope": "73Ge", "quadrupole_coupling_size_MHz": 12.9, "highest_NQR_line_MHz": 2.15}, "Te": {"Vzz_1e21_V_per_m2": -8.64, "asymmetry": 0.0}}}, "structure": {"cell": {"a": 3.64, "c": 19.217}, "sites": [["Ni", "2a", 0, 0, 0], ["Ni", "8g", 0, 0.5, 0.0868], ["Ge", "2b", 0, 0, 0.5], ["Te", "4e", 0, 0, 0.175]], "relaxed_in": "r²SCAN+rVV10", "starting_structure": "a guess, made by putting other elements into another crystal's structure, and relaxing or resizing it with learned potentials"}, "ground_state": {"method": "r²SCAN+rVV10", "program": "our DFT code", "energy_above_hull_meV_per_atom": 0, "magnetic_order": "antiferromagnetic", "kind_of_order_is_decided_in_this_method": false}, "notes_on_the_results": {"notes": ["By Löwdin's projections, Ge's p orbital along the axis of Vzz holds 1.12 electrons, and the two across it 1.06 each on average. These counts move charge from anions to cations, so they compare only between sites with like neighbours, and to about 0.03 electron. In our tests an imbalance of under 0.2 electron followed the gradient poorly.", "The gradient at Ni1 and Ni2 is less sure than the known error says. In our repeats of gradients over 0.3 × 10²¹ V/m² that passed our other checks, our DFT code's and VASP's sizes differed by over a quarter at 17 of 48 sites of Ni and 12 of 44 of Ir, against 4% of all others.", "At Ni1, Ni2 and Te, a coarser mesh of k-points may change the gradient by up to a quarter, or by 0.04 × 10²¹ V/m² where it is small.", "The remaining notes are on the crystal's structure and ground state.", "The magnetic order is undecided, since the lowest states are too close to rank with confidence. Only some starts reach its moments, and DFT often gives such a metal moments that the real one lacks, so this one's may not be real.", "The moments vanish in a run with spin–orbit coupling, so the magnetic order that is given may exist only without it."]}, "run_times": {"this_property": ["Our DFT code, r²SCAN+rVV10 single point with electric field gradients, 2 runs (8 atoms, spin-polarised): 72 s (1,600 k-points) and 1.8 min (3,125 k-points) on 16 vCPUs (AMD EPYC).", "Our DFT code, r²SCAN+rVV10 single point (8 atoms, 675 k-points, spin-polarised): 47 s on 16 vCPUs (AMD EPYC).", "Together these used 60 vCPU-minutes."]}}